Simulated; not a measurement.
{"formula": "BaAg2PdF6", "space_group": "C2/m", "property": "point defect", "of": {"defect": "interstitial F"}, "method": {"name": "DD-RSH-CAM supercell at one k-point, with the atoms held where r²SCAN left them after a search in PBEsol, and corrected for its size", "program": "VASP 6.6.1, with our DFT code for the band gap and the permittivities, and pydefect 0.10.1 for the correction"}, "notes": ["Charges from +1 to −1 were calculated, in a supercell of 60 atoms whose images lie 9.9 Å apart. There, at one mean-value k-point, away from Γ, VASP relaxed nine defect structures with PBEsol, and then, with r²SCAN, the best at each charge that the defect held. A relaxation stops, often at its first step in the second functional, once it is predicted to gain under 4 meV more in the first or 8 meV in the second, and that gain is counted. One that runs out of steps may have up to 50 meV left. The size correction (after Kumagai and Oba) uses a static permittivity of 6.7 to 9.4 by axis.", "Each charge's spin was chosen at a k-point that splits degenerate levels, and in PBEsol unless another came close there, so a higher one may be the true one. Only its likeliest places were calculated, so a lower one may have been missed. Only the nearest neighbours are listed, so longer bonds may be left out.", "The remaining notes are on the crystal's structure and ground state.", "r²SCAN puts Cu's and Ag's filled d levels too high, so such a compound's gap is typically 1 to 2 eV too narrow, and can close."], "caution": "Some of these results are doubtful; see the notes after them.", "values": {"host_band_gap_eV": 6.34, "stable_charges": [0, -1], "further_charges_may_be_stable": true, "transition_levels": [{"charges": "0/-1", "above_valence_band_eV": 2.02, "below_conduction_band_eV": 4.33}]}, "structure": {"cell": {"a": 9.145, "b": 5.772, "c": 6.689, "beta": 114.13}, "sites": [["Ag", "4i", 0.213, 0, 0.6998], ["Ba", "2a", 0, 0, 0], ["Pd", "2d", 0, 0.5, 0.5], ["F", "4e", 0.25, 0.25, 0], ["F", "8j", 0.0815, 0.2552, 0.3659]], "relaxed_in": "r²SCAN", "starting_structure": "a calculated one from the Alexandria database"}, "ground_state": {"method": "r²SCAN", "program": "our DFT code", "energy_above_hull_meV_per_atom": 66, "magnetic_order": "none"}, "notes_on_the_results": {"notes": ["VASP then ran DD-RSH-CAM on two of the defect's structures and on the perfect cell, with the atoms held. Those are the states that were stable in r²SCAN or might become so, and the hybrid hasn't tested any other charge. The valence-band top is the perfect cell's highest level, moved by r²SCAN's step from its k-point to the true top, and the gap of 6.3 eV is DD-RSH-CAM's by our DFT code. DD-RSH-CAM's share of exact exchange falls from 100% at short range to 34% at long range, which is the inverse of the crystal's electronic permittivity, and is half way between at 0.3 Å. Where a band edge is made of d levels whose shell isn't full, DD-RSH-CAM's gap can be far too wide: by 1 to 3 eV in the monoxides from MnO to NiO (Liu et al., 2020, J. Phys.: Condens. Matter 32, 015502). In our tests it is 0.7 eV too wide in TiO₂, whose shell is empty, and in LiCoO₂, whose cobalt has no moment, it is 6.5 eV where HSE06 gives 4.2.", "As the Fermi level rises through the gap, the defect's charge goes from 0 to −1. (0/−1) lies 2.02 eV above the valence-band top and 4.33 eV below the conduction-band bottom. No positive state was found to be stable in the gap (but no starting structure put a second hole into the first one's distortion).", "Counting from the valence-band top, the study from r²SCAN's energies, in HSE06's gap of 3.3 eV, has (0/−1) at 1.33 eV. That puts (0/−1) 1.96 eV below HSE06's conduction-band bottom. That study's energy at a charge of 0 isn't plain r²SCAN's, whose self-interaction tends to spread a carrier. The trapped hole's energy is taken from its orbital, as calculated in the same structure without that carrier.", "At a charge of −1, it has 2 Ag at 2.41 Å, 2 Ba at 2.63 Å and 8 F at 2.84 to 2.93 Å. At a charge of 0, with one unpaired electron and 64% of the atoms' spin on one Ag, it has 2 Ag at 2.42 Å, 2 Ba at 2.64 Å and 7 F at 2.85 to 2.93 Å.", "At a charge of 0, DD-RSH-CAM leaves a force of 1.1 eV/Å, net of any in the perfect cell, on an atom, so that state might gain up to some tenths of an eV by relaxing. With self-interaction taken out, the study in r²SCAN traps a hole 1.33 eV from the valence-band top, at a charge of 0. Methods can differ by half an eV or more on such a carrier, even on one structure.", "Not every starting structure settled in the search for a distortion that traps a hole at a charge of −1, so a lower state at a charge of 0 may have been missed."], "on_the_method": {"known_error": "This sort of defect wasn't checked systematically, but donors' levels deeper than 0.1 eV were 0.4 eV from measured ones on average, and anion vacancies' 0.2 eV."}}, "run_times": {"this_property": ["Our DFT code, r²SCAN DFPT permittivity and Born charges with their ground state (10 atoms, 96 k-points, further k-points of its own for the field's response): 15 s on 16 vCPUs (Intel Xeon).", "Our DFT code, RPA@r²SCAN dielectric matrix at one q-point with its ground state (10 atoms, 4 k-points, 672 empty bands, 150 eV screening cutoff): 14 s on 16 vCPUs (Intel Xeon).", "Our DFT code, DD-RSH-CAM single point (10 atoms, 60 k-points): 79 s on 16 vCPUs (Intel Xeon).", "Our DFT code, DD-RSH-CAM's screened stand-in single point with band energies (10 atoms, 60 k-points, bands at 3 k-points): 57 s on 16 vCPUs (AMD EPYC).", "Our DFT code, r²SCAN single point (10 atoms, 60 k-points): 12 s on 4 vCPUs (Intel Xeon).", "Our DFT code, HSE06 single point with band energies (10 atoms, 60 k-points, bands at 3 k-points): 2.1 min on 16 vCPUs (Intel Xeon).", "Our DFT code, r²SCAN single point with band energies (10 atoms, 144 k-points, bands at 4 k-points): 13 s on 4 vCPUs (Intel Xeon).", "Our DFT code, r²SCAN DFPT Γ-point phonons, permittivity and Born charges with their ground state (10 atoms, 96 k-points, further k-points of its own for the field's response): 77 s on 16 vCPUs (Intel Xeon).", "pydefect, finite-size charge corrections, 21 runs: 1 to 3 s each on 4 vCPUs, summing to 44 s.", "Its runs, timed or not, include those on the perfect crystal, and the semilocal search for the defect's structures."]}}